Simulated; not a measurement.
{"formula": "CsDyCdTe3", "space_group": "Cmcm", "property": "electric field gradients and quadrupole couplings", "method": {"name": "r²SCAN+rVV10", "program": "our DFT code", "known_error": "In our tests on 74 crystals, 83 quadrupole couplings of various elements lay typically 10% from the measured ones, and within 25% four times in five, though small ones can be far off."}, "notes": ["The gradients are for atoms at rest. Vzz is the tensor's principal value of largest size. A coupling is the size of eQVzz/h, for the isotope's tabulated quadrupole moment Q (Stone, IAEA, INDC(NDS)-0833, 2021). A site's number counts its element's sites in the structure's order.", "Spin–orbit coupling is left out, which can move the gradients at and beside Te. In our tests it moved some heavy elements' by next to nothing, and Bi's in Bi₂Se₃ by over half.", "Any hyperfine field from the 4f moments of Dy is left out.", "The remaining notes are on the crystal's structure and ground state.", "Dy is calculated as trivalent, with its 4f electrons held in the core, so their moment and levels are left out. Its PAW file is pslibrary's, regenerated with an added f projector that was set by agreement with VASP.", "The gap in r²SCAN+rVV10 is typically 20 to 30% too narrow, by our tests.", "With spin–orbit coupling a gap in r²SCAN+rVV10 is usually too narrow, so it needn't be nearer the real one than the gap without.", "The ground state's values with spin–orbit coupling are our DFT code's without it, plus the changes that VASP finds in r²SCAN, since our DFT code can't add it with our PAW files that hold 4f electrons in the core."], "caution": "Some of these results are doubtful; see the notes after them.", "structure": {"cell": {"a": 4.488, "b": 16.724, "c": 11.759}, "sites": [["Cs", "4c", 0, 0.2514, 0.25], ["Dy", "4a", 0, 0, 0], ["Cd", "4c", 0, 0.5412, 0.25], ["Te", "4c", 0, 0.9358, 0.25], ["Te", "8f", 0, 0.3753, 0.545]], "relaxed_in": "r²SCAN+rVV10", "starting_structure": "a calculated one from the Materials Project"}, "values": {"sites": {"Cs": {"Vzz_1e21_V_per_m2": 3.21, "asymmetry": 0.23, "Vzz_axis": "along a", "isotope": "133Cs", "quadrupole_coupling_size_MHz": 0.266, "highest_NQR_line_MHz": 0.057}, "Dy": {"Vzz_1e21_V_per_m2": null}, "Cd": {"Vzz_1e21_V_per_m2": -5.04, "asymmetry": 0.42}, "Te1": {"Vzz_1e21_V_per_m2": -11.4, "asymmetry": 0.94}, "Te2": {"Vzz_1e21_V_per_m2": 23.6, "asymmetry": 0.14}}}, "ground_state": {"method": "r²SCAN+rVV10", "program": "our DFT code", "energy_above_hull_meV_per_atom": 0, "magnetic_order_without_4f_moments": "none"}, "notes_on_the_results": {"notes": ["In 10²¹ V/m², Vzz comes out as +7.31 (asymmetry 0.11) at Dy. That isn't given as a value, since the 4f electrons are frozen as a round shell, which leaves out their own gradient.", "Where the asymmetry is near 1, Vzz's sign and axis say little.", "The remaining notes are on the crystal's structure and ground state.", "The ground state's band edges weren't searched for again with spin–orbit coupling, so its gap with that may be too wide."]}, "run_times": {"this_property": ["Our DFT code, r²SCAN+rVV10 single point with electric field gradients (12 atoms, 120 k-points): 12 s on 16 vCPUs (AMD EPYC)."]}}